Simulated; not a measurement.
{"fragment": "Al(C2H5)3", "formula": "AlC6H15", "covered_by": "F*, 21 in the cell, or 15.1 a nm²", "face": "Al₃Ta(110)", "about": "Part of a network of reactions for the thermal atomic layer deposition of Al3Ta on itself. The slab was cut from the crystal at rev-vdW-DF2's lattice (a = 3.846, c = 8.550 Å), and is 8.1 Å thick, with its lowest 57% of atoms held and Al outermost. In rev-vdW-DF2 it had the lowest surface energy of 23 endings of 9 low-index faces that aren't polar, each in its smallest cell, at chemical potentials midway between those of the film's equilibria with its two neighbouring solids. In rev-vdW-DF2's tests of this slab with Cl, CO and an adatom, a finer k-mesh than the energies' moved an energy of adsorption by up to 0.01 eV (0.7%), a wider cell (where the site was the same) by 0.01 eV (0.6%), and more held layers by 0.04 eV (2.3%), where the percentages are of those energies' mean size.", "method": "Plane-wave PAW DFT in our DFT code. rev-vdW-DF2 made the structures and vibrations, from starts that learned potentials proposed, and r²SCAN+rVV10, optB88-vdW and RPBE are single points on those structures. optB88-vdW is close kin to rev-vdW-DF2, so their agreement shows little. RPBE has no dispersion, so it binds large fragments too weakly, to the slab and to each other. A star marks what is adsorbed. Energies are electronic, with no zero-point energy unless they say so. PET-MAD ran with D3 dispersion. The slab is Al66Ta18, with its lowest 48 atoms held, in a cell of 1.40 nm² by 30 Å, with a dipole correction. Its k-mesh is 2×2 shifted for structures and 3×3 for energies, which are extrapolated from a Gaussian smearing of 0.2 eV. Each energy had a search for lower electronic states. rev-vdW-DF2's also tested for a magnet, and the other methods have spin only where it found one. In a bond or a structure the slab's atoms are marked (s) and the layer's (l), and z is from the slab's highest atom under the layer alone. Atoms count as bonded within 1.22 times the sum of their covalent radii plus 0.1 Å, and hollows of different stacking aren't told apart. Wavenumbers are with the slab held still, so by the reduced mass the stretch of a bond to one of its atoms is too low, by up to about half where that atom is much the lighter. The layer is held still too, so the stretch of a heavy atom's bond to one of its light atoms can be several times too low. The layer's copies are spectators, and whatever the equation names is added to them. Every structure has that same count, which stay whole on the slab but are arranged anew, and its energy is taken against the layer alone, as its own search arranged it, which needn't be the lowest way. What is added can squeeze the spectators into the rest of a small cell, which can cost more than on a wide face at this coverage. Only a metal atom that is added, bare or in a complex, may bond to spectators, and not if one of its ligands is their like. Any other bond to one counts as another species, and so as another step. Whether such a layer would form, or last at a process's temperature, isn't tested here.", "the_layer_alone_in_rev-vdW-DF2": {"copies_by_their_bonds": {"F to 2 Al": 15, "F to 1 Al and 1 Ta": 3, "F to 1 Al": 2, "F to 2 Al and 1 Ta": 1}, "copies_under_a_slab_atom": 1, "it_rebuilds_the_face": "It moves atoms of the slab by up to about 1.6 Å."}, "known_errors": ["Against 9 binding energies of H, O and small molecules on Ru, Rh and Ir, derived from measurements, the mean absolute error was 0.33 eV (29% of the mean size) in rev-vdW-DF2, 0.49 (43%) in r²SCAN+rVV10, 0.33 (29%) in optB88-vdW and 0.29 (25%) in RPBE. In rev-vdW-DF2, all of them were too strong. RPBE's error is mostly that of NH₃ and two alkanes, which it binds too weakly or not at all. In rev-vdW-DF2, 7 differences between them of over 0.2 eV (0.61 on average) were 25% off, and 100% had the right sign. So rev-vdW-DF2 missed our pass mark (0.2 eV and 25%, with differences under 50% off and 85% right in sign). Trends between faces are barely tested. No measured case had a halogen, a precursor or a large ligand, or was on Mo or a compound.", "In all 26 whole reactions that were checked against tabulated enthalpies (of metal halides, carbonyls and RuO₄), all four methods put the way from the gaseous precursor to the film too far uphill, by a mean 1.6 to 1.9 eV a molecule (47% to 57% of the mean size). Their spread doesn't show this error, and how it's shared among the steps is unknown.", "That check is of clean faces. Among spectators only two values were checked, water's binding among O on Ru and CO's barrier to burning among O on Rh (with 0.44 of a layer, against the measured 0.5), and the mean absolute error was 0.18 eV (20% of the mean size) in rev-vdW-DF2, 0.33 (37%) in r²SCAN+rVV10, 0.18 (21%) in optB88-vdW and 0.27 (30%) in RPBE. These are too few for a pass.", "A lower arrangement may exist. A fragment that is no step's reactant has seldom had such a start.", "Of 161 random states and tops on covered faces, a search twice as long from another seed found one lower by over 0.1 eV for 29 (18%), by 1.12 eV at most, and only a higher one for 25. It found one for 1 of the 2 that had none.", "In 14 random cases with no spin in the narrower cells, VASP's r²SCAN+rVV10 gave the saddles' heights over their two ends within 0.008 eV of this program's on average (1.0% of their mean size), and 0.04 eV at worst."], "search": "The learned potential PET-MAD relaxed 112 starts, and then 96 changes to the lowest. The starts brought the free molecule down onto the layer or into a hole in it, or took its poses from the clean face, so a lower form may lie behind a barrier. Some were set aside, as one of the slab's atoms left its site (25 starts); it broke up (4 starts). Another learned potential relaxed the lowest again. DFT relaxed 7 of the proposed structures.", "reaction": "Al(C2H5)3(g) → Al(C2H5)3*", "its_energy_eV": {"covered": {"rev-vdW-DF2": -1.01, "r²SCAN+rVV10": -1.13, "optB88-vdW": -1.26, "RPBE": -0.06, "range": "1.20 eV, 139% of their mean size (0.25 eV without RPBE)", "signs": "agree"}, "clean": {"rev-vdW-DF2": -1.42, "r²SCAN+rVV10": -1.61, "optB88-vdW": -1.39, "RPBE": -0.05}}, "rise_from_the_clean_face_eV": {"rev-vdW-DF2": 0.41, "r²SCAN+rVV10": 0.48, "optB88-vdW": 0.13, "RPBE": -0.01, "range": "0.49 eV, 190% of their mean size (0.35 eV without RPBE)", "signs": "too near zero to tell"}, "in_rev-vdW-DF2": {"bonded": "no bond to the slab; Al to a spectator's F", "bonded_on_the_clean_face": "Al to 2 Al and 1 Ta; C to 1 Al (×2)", "bonds_to_the_slab_Å": "none, and the nearest contact is 3.25 Å", "own_bonds_Å": {"Al1–C2": 2.0, "C2–C5": 1.53, "Al1–C9": 2.0, "C9–C12": 1.53, "Al1–C16": 2.0, "C16–C19": 1.54}, "bader_charge_e": 0.29, "bader_charges_e": {"Al1": 2.3, "C2": -0.6, "C5": 0.04, "C9": -0.6, "C12": 0.03, "C16": -0.63, "C19": 0.04}, "work_function_eV": {"the_layer_alone": 5.54, "with_it": 5.48}, "wavenumbers_cm-1": "33 37 49 58 69 73 77 102 112 115 124 158 199 208 214 216 258 306 463 527 529 549 571 589 857 874 884 895 915 917 957 971 985 1062 1075 1124 1206 1207 1214 1358 1359 1362 1395 1396 1397 1439 1441 1442 1447 1448 1453 2894 2895 2905 2910 2911 2912 2935 2942 2951 2958 2958 2964 2984 2987 2988", "to_the_nearest_spectators_Å": ["Al1–F(l) 1.94", "H6–F(l) 2.64", "H22–F(l) 2.67"], "structure_Å": "Al1 0.00 0.00 3.26; C2 -1.95 0.38 3.53; H3 -2.10 0.63 4.59; H4 -2.21 1.30 2.98; C5 -2.87 -0.78 3.13; H6 -2.73 -1.07 2.07; H7 -3.94 -0.53 3.24; H8 -2.68 -1.68 3.73; C9 0.60 -1.81 3.87; H10 1.65 -1.93 3.54; H11 0.00 -2.55 3.31; C12 0.46 -2.03 5.37; H13 0.79 -3.04 5.68; H14 -0.59 -1.92 5.71; H15 1.06 -1.31 5.95; C16 1.26 1.52 3.53; H17 2.24 1.24 3.10; H18 1.42 1.56 4.62; C19 0.84 2.91 3.02; H20 1.54 3.70 3.33; H21 -0.15 3.20 3.41; H22 0.78 2.95 1.93; F(l) -0.03 -0.29 1.34; F(l) -4.00 -2.81 0.56; F(l) 1.56 1.29 -0.01"}, "notes": ["Al(C2H5)3* is bound differently on the clean face (Al to 2 Al and 1 Ta; C to 1 Al (×2)), so the two faces' values are of unlike states."], "doubts": ["Some of these results are doubtful; see the notes after them."], "notes_on_the_results": {"doubts": ["Al(C2H5)3*, with the layer, moves an atom of the slab by about 1.6 Å, so it doesn't simply lie on the face as that was cut.", "In rev-vdW-DF2 1 of 5 starts of Al(C2H5)3* on the clean face didn't stay as they were. The lowest of those became Al(C2H5)2* + C2H5*, 0.01 eV above the given state, which may be short-lived.", "On PET-MAD 37 of 112 starts of Al(C2H5)3* on the clean face broke up, so it may split as it lands. Its state is only the lowest that stayed whole."]}, "run_times": ["a search for a fragment's layers with the learned potential PET-MAD (114 atoms): 6,255 s on 16 vCPUs (AMD EPYC).", "anneals by molecular dynamics, and relaxations with a learned potential, and not DFT (105 atoms): 99 s on one shared H100.", "relaxations with a learned potential, and not DFT, 2 runs (105 to 127 atoms): 2 to 3 s each on one shared H100.", "rev-vdW-DF2 relaxation of a slab in our DFT code, 12 runs (105 to 127 atoms): 83 to 1,248 s each on 16 vCPUs (AMD EPYC, Intel Xeon).", "rev-vdW-DF2 single point on a slab in our DFT code, with a search for lower electronic states, 4 runs (105 to 127 atoms): 30 to 1,005 s each on 16 vCPUs (AMD EPYC).", "a search for a fragment's poses with the learned potential PET-MAD (106 atoms): 1,658 s on 16 vCPUs (AMD EPYC).", "a search for a fragment's poses among spectators with the learned potential PET-MAD (127 atoms): 1,882 s on 16 vCPUs (AMD EPYC).", "r²SCAN+rVV10 single point on a slab in our DFT code, with a search for lower electronic states, 2 runs (105 to 127 atoms): 223 to 379 s each on 16 vCPUs (AMD EPYC, Intel Xeon).", "optB88-vdW single point on a slab in our DFT code, with a search for lower electronic states, 2 runs (105 to 127 atoms): 91 to 100 s each on 16 vCPUs (Intel Xeon).", "RPBE single point on a slab in our DFT code, with a search for lower electronic states, 2 runs (105 to 127 atoms): 64 to 96 s each on 16 vCPUs (Intel Xeon).", "rev-vdW-DF2 force constants of an adsorbate by finite differences in our DFT code, 4 runs (127 atoms): 635 to 2,368 s each on 16 vCPUs (AMD EPYC, Intel Xeon)."]}